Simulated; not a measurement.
{"formula": "Sn0.486Ba0.514Te", "space_group": "Fm-3m", "property": "random alloy", "of": {"alloy": "Sn1-xBaxTe", "x": 0.514}, "method": {"name": "r²SCAN+rVV10 on a special quasirandom cell of 70 atoms, at 0 K and without the entropy of mixing; the gap is HSE06's without spin–orbit coupling, self-consistent on one k-point, plus what a dense mesh adds in the end members, and with degenerate band edges averaged", "program": "The DFT code, and icet 4.0 for the arrangement", "known_error": "In our tests on seven alloys with a gap and no moments, whose interaction parameters were between 0 and 0.25 eV, those lay 0.03 eV from measured or fitted values on average, usually above."}, "notes": ["The distances are means over each shared site's 6 nearest atoms.", "The formation energy is relative to grey Sn, bcc Ba and trigonal Te."], "values": {"band_gap_eV": null, "end_members_gaps_in_this_structure_eV": {"SnTe": 0.17, "BaTe": 2.3}, "mixing_energy_meV_per_atom": 59.3, "interaction_parameter_eV_per_shared_site": 0.475, "formation_energy_eV_per_atom": -1.165, "density_g_per_cm3": 5.56, "volume_Å3_per_atom": 38.21, "volume_above_vegards_law_percent": 2.5, "mean_nearest_neighbour_distances_Å": {"Sn–Te": 3.29, "Ba–Te": 3.45}}, "structure": {"cell": {"a": 6.737}, "sites": [[{"Sn": 0.486, "Ba": 0.514}, "4a", 0, 0, 0], ["Te", "4b", 0.5, 0.5, 0.5]], "relaxed_in": "r²SCAN+rVV10", "starting_structure": "one between the relaxed SnTe and BaTe, both begun in the structure of SnTe, which is a measured one from the Crystallography Open Database"}, "ground_state": {"method": "r²SCAN+rVV10", "program": "dft", "energy_above_hull_meV_per_atom": 59}, "notes_on_the_results": {"notes": ["Its gap in HSE06 has no value. Taken as they stand, this cell's levels give 1.89 eV, but that is 0.6 eV above the line between the end members' gaps, and so small a cell probably lacks the clusters that would narrow it.", "The structure is the supercell's average, in SnTe's symmetry, and the atoms lie up to 0.39 Å from its sites. A learned potential took the relaxation's first steps, and DFT finished it."]}, "run_times": {"this_property": ["r²SCAN+rVV10 single point, 2 runs (2 atoms): 4 s (5×5×5 k-mesh, spin-polarised) and 4 s (9×9×9 k-mesh) on 4 vCPUs (AMD EPYC).", "r²SCAN+rVV10 relaxation (2 atoms, 7×7×7 k-mesh, 4 steps): 5 s on 4 vCPUs (AMD EPYC).", "r²SCAN+rVV10 single point with band energies, 3 runs (2 atoms, 7×7×7 k-mesh): from 4 s (bands at 11 k-points) to 7 s (bands at 377 k-points) on 4 vCPUs (AMD EPYC), summing to 16 s.", "r²SCAN+rVV10 single point with density of states (2 atoms, 13×13×13 k-mesh): 5 s on 4 vCPUs (AMD EPYC).", "r²SCAN+rVV10+SOC single point with density of states (2 atoms, 13×13×13 k-mesh): 10 s on 16 vCPUs (AMD EPYC).", "r²SCAN+rVV10+SOC single point with band energies (2 atoms, 13×13×13 k-mesh, bands at 9 k-points): 10 s on 4 vCPUs (AMD EPYC).", "r²SCAN+rVV10+SOC single point with band energies (2 atoms, 13×13×13 k-mesh, with a search for the band edges over many further k-points): 6 s on 16 vCPUs (AMD EPYC).", "The learned potential PET-MAD, first guess at the structure, which DFT may not use (2 atoms): 11 s on 4 vCPUs (AMD EPYC).", "r²SCAN+rVV10 single point, 4 runs (2 atoms): from 6 s (5×5×5 k-mesh, spin-polarised) to 11 s (280 k-points) on 4 vCPUs (Intel Xeon), summing to 32 s.", "r²SCAN+rVV10 relaxation, 4 runs (2 atoms): from 5 s (4×4×4 k-mesh, 2 steps) to 9 s (4×4×4 k-mesh, 6 steps) on 4 vCPUs (Intel Xeon), summing to 30 s.", "r²SCAN+rVV10 relaxation (70 atoms, 2×2×2 k-mesh, 6 steps): 7.2 min on 16 vCPUs (Intel Xeon).", "r²SCAN+rVV10 single point with band energies, 5 runs (2 atoms): from 5 s (5×5×5 k-mesh, bands at 6 k-points) to 7 s (35 k-points, bands at 4 k-points) on 4 vCPUs (Intel Xeon), summing to 32 s.", "r²SCAN+rVV10 single point with band energies (70 atoms, 1 k-point, bands at 19 k-points): 2.9 min on 16 vCPUs (Intel Xeon).", "The learned potential PET-MAD, relaxations of the shaken end members, with the choice of their supercell (70 atoms): 33 s on 4 vCPUs (AMD EPYC).", "HSE06 single point with band energies, 4 runs (2 atoms, bands at 4 k-points): from 8 s (35 k-points) to 16 s (6×6×6 k-mesh) on 16 vCPUs, summing to 45 s.", "icet and the learned potential PET-MAD, search for a special quasirandom structure, and its relaxation to start DFT from (70 atoms): 46 s on 4 vCPUs (AMD EPYC).", "r²SCAN+rVV10+SOC single point with band energies, 2 runs (2 atoms, 35 k-points, bands at 4 k-points): 8 to 11 s each on 4 vCPUs (Intel Xeon).", "r²SCAN+rVV10+SOC single point with band energies (70 atoms, 1 k-point, bands at 1 k-point): 2.0 min on 16 vCPUs (Intel Xeon).", "HSE06 single point with unfolded bands (70 atoms, 1 k-point, bands at 3 k-points): 72 min on 32 vCPUs (Intel Xeon).", "Together these used 42 vCPU-hours.", "Of these, the runs added for a random alloy's supercell (methods run: r²SCAN+rVV10, a learned potential, HSE06, r²SCAN+rVV10+SOC) used 42 vCPU-hours.", "A calculation may also rest on runs that weren't added for it.", "Its runs, timed or not, include those on its pure end members."]}}